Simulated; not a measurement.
{"what": "Modifying a surface, as before an etch: added HF, on GaN(10-10), with one NH₂ on each top Ga and one H on each top N", "coverage": "1 HF molecule in the cell, which is 1.0 per nm², or 1/6 for each (1×1) cell of the unreconstructed face", "series": "The coverage changes, through 1, 2, 4, 6 and 8 in the cell.", "method": "Plane-wave PAW DFT in our DFT code, with a smooth cutoff centred on 570 eV, a Γ-centred 2×2 mesh, a dipole correction, and Gaussian smearing of 0.02 eV, extrapolated to zero. Slabs and gases were relaxed in r²SCAN+rVV10. RPBE, rev-vdW-DF2 and HSE06 are single points on the r²SCAN+rVV10 structures and lattice, and of those only rev-vdW-DF2 has dispersion. The cell keeps the untreated lattice, so a modified layer can be strained. Energies have no zero-point, thermal or spin–orbit terms, and none is a barrier. Each slab's energy had a search for lower electronic states, spin-polarised ones included (a lighter one in HSE06). Each gas is the lowest of a few shapes, in each functional's own lowest spin, which needn't be the measured ground state.", "starting_surface": "Ga₄₈H₃₆N₆₀, over 98.6 Å². The slab was cut from the bulk crystal, with 4 bilayers and the same ending on its back. That and the lowest 2 bilayers are held. The best arrangements from annealing with the learned potential PET-MAD-S were at most 0.01 eV lower in DFT.", "search": "Basin hopping with short anneals, on the learned potentials PET-MAD-XS and PET-MAD-S (1.6), which have no spin, tried 4,216 structures, with the added atoms on the surface, in its bonds and beneath it. The lowest structures on like materials, at a neighbouring coverage (after a further search) and with other added elements were also tried here, first on a learned potential. The surface's own atoms could move, but none was added or lost. A structure didn't count if a molecule had come off (but for a hydride that hydrogen bonds hold), if two like added atoms had bonded, if one lay among the held atoms, or if it stood over 6 Å above the starting top. DFT calculated 16 of them and relaxed 14, with PET-MAD-S choosing the optimiser's steps. The lowest in this cell needn't be the real surface's form, nor one that it can reach.", "known_errors": "This surface's values haven't been checked against measurements. On elemental metals, r²SCAN+rVV10 overbound 14 measured adatoms by a mean 12% of their bonds (0.41 eV), and RPBE erred by 5%. Against nine measured enthalpies of reactions among main-group gases, the bare electronic energies were off by a mean 2% (0.16 eV) in r²SCAN+rVV10, 8% in RPBE, 5% in rev-vdW-DF2 and 2% in HSE06. Against four of tungsten's fluorides, which also lack spin–orbit coupling, r²SCAN+rVV10 overbound by a mean 7% (0.9 eV). Removal energies haven't been checked against measurements, and aren't etch rates. They can jump by several eV between coverages, with how well the hole heals. Of about 1,600 whose remaining atoms another calculation also reached, a fifth were over 10% lower with the rest in its lowest known form. RPBE's removal energies can be far below the others'. In one test each on Si, TiN and HfO₂, relaxing the slabs in RPBE at its own volume raised them by 1, 5 and 19% (up to 0.65 eV), which closed under a fifth of that difference. A second search, twice as hard and from another seed, ended over 0.05 eV a cell above or below the first in 3 of 78 plain overlayers, and in 33 of 76 rebuilt layers. Those 33 differed by a median 3% of the mean reaction energy (0.04 eV), and four by over 10%. On the same structures and one k-point, VASP differed from our DFT code by a mean 0.7% in both 173 reaction energies (0.01 eV) and 100 removal energies (0.03 eV).", "lowest_structure_in_r²SCAN+rVV10": "The added atoms lie on the surface, and break none of its back bonds. Still whole: 0 of the 1 HF. Formed, and still on the surface: 1 NH₃.", "reaction_energies_eV (negative is downhill)": [{"reaction": "HF(g) → HF(surface, split or whole)", "mean_from_the_starting_surface": {"r²SCAN+rVV10": -1.42, "RPBE": -1.06, "rev-vdW-DF2": -1.27, "HSE06": -1.21}, "methods_on_its_sign": "they agree"}], "taking_off_an_atom": {"about": "The energy to take one atom of the surface into the gas, alone or with ligands from within 5 Å. PET-MAD-S ranked up to 12 unlike atoms that have enough within that reach, mostly with only their own and the nearest others, and DFT relaxed what the easiest of those left behind. That had no further search, so each value is an upper bound on its reaction's energy in this cell. A lone atom was taken from a modified site. Bonds and moves are net changes, since a like atom can drop into the hole. Only these products were tried.", "from_this_surface": [{"leaves_as": "NH₃(g)", "its_unpaired_electrons_in_r²SCAN+rVV10": 0, "energy_eV": {"r²SCAN+rVV10": 0.45, "RPBE": -0.04, "rev-vdW-DF2": 0.37, "HSE06": 0.21}, "methods_on_the_sign": "they disagree, though the two with dispersion agree", "its_ligands": "It had 3 of its 3 ligands already.", "atoms_tried": 12, "largest_move_of_the_rest_Å": 1.23}]}, "the_modified_layer": {"about": "All in r²SCAN+rVV10, as means over each group. For the surface's own atoms, two numbers are the values before and after the modification. Bonds are judged by distance. A back bond joins two of the starting surface's atoms, other than H and terminal groups, and counts as broken once it's 25% longer or another atom has gone into it. ICOHP (more negative for a stronger covalent bond, and not a bond energy) and the bond order ICOBI come from our DFT code's own, still provisional projection, and compare only between bonds of the same elements. Bader's charges are left out where their basins are in doubt. Löwdin's depend on the projection, and show only trends.", "added_atoms": [{"atoms": "1 F, bonded to 1 Ga", "height_over_those_Å": 1.68, "Bader_charge_e": -0.78, "Löwdin_charge_e": -0.53, "F–Ga": {"length_Å": 1.813, "ICOHP_eV": -6.39, "ICOBI": 0.57}}, {"atoms": "1 H, bonded to 1 N", "height_over_those_Å": -0.1, "Bader_charge_e": 0.4, "Löwdin_charge_e": 0.31, "H–N": {"length_Å": 1.025, "ICOHP_eV": -9.1, "ICOBI": 0.85}}], "lowest_and_highest_added_atom_over_the_starting_top_Å": [-0.9, 0.23], "mean_distance_to_the_nearest_like_added_atom_Å": {"H": 10.35, "F": 10.35}, "the_surface's_atoms": [{"atoms": "1 Ga, bonded to 1 F of the added atoms", "rise_Å": -0.11, "Bader_charge_e": [1.69, 1.78], "change_of_Löwdin_charge_e": 0.13, "back_bonds_an_atom": {"before": 3.0, "kept": 3.0}, "kept_back_bonds": {"to": "N", "length_Å": [1.954, 1.924], "ICOHP_eV": [-5.46, -5.81], "ICOBI": [0.643, 0.675]}}, {"atoms": "1 N, bonded to 1 H of the added atoms", "rise_Å": 1.05, "Bader_charge_e": [-1.31, -1.16], "change_of_Löwdin_charge_e": 0.05}], "broken_back_bonds_in_the_cell": 0, "held_by_hydrogen_bonds_alone": {"NH₃": 1}}, "levels_eV": {"about": "The edges are the highest filled and lowest empty levels on the mesh, from the vacuum over the top face. The whole slab's are often states of its untreated back, so the upper half's take only levels with a third or more of their weight above about the starting slab's middle, and can jump by 1 eV or more as a level crosses that share. They are a thin slab's, which may be surface states, and aren't the bulk's ionisation energy or electron affinity.", "edges": {"r²SCAN+rVV10": {"before": {"whole_slab": [-5.07, -2.49], "upper_half": [-5.35, -2.49]}, "after": {"whole_slab": [-5.36, -2.76], "upper_half": [-5.61, -2.76]}}, "HSE06": {"before": {"whole_slab": [-5.7, -2.14], "upper_half": [-5.94, -2.14]}, "after": {"whole_slab": [-6.0, -2.43], "upper_half": [-6.25, -2.43]}}}, "rise_of_the_vacuum_level_over_the_held_atoms'_potential": {"r²SCAN+rVV10": 0.29, "RPBE": 0.28, "rev-vdW-DF2": 0.28, "HSE06": 0.3}}, "other_structures": {"others_that_r²SCAN+rVV10_relaxed_to_within_0.01_to_0.2_eV_a_cell": 5, "some_with_other_sites_or_bonds (which needn't be the next lowest)": [{"r²SCAN+rVV10_energy_above_this_one_eV_a_cell": 0.25, "added_atoms": "1 F held by hydrogen bonds alone; 1 H bonded to 1 N. Broken bonds of the surface's own: 0."}, {"r²SCAN+rVV10_energy_above_this_one_eV_a_cell": 0.5, "added_atoms": "1 F bonded to 1 Ga; 1 H bonded to 1 N. Broken bonds of the surface's own: 2."}]}, "structure": {"about": "Relaxed in r²SCAN+rVV10, in Cartesian Å, and without its 96 deepest atoms.", "cell": [[10.845, 0.0, 0.0], [-4.937, 9.095, 0.0], [0.0, 0.0, 34.0]], "added": ["H 1.54 5.11 16.29", "F 8.54 0.91 15.17"], "others": ["H 0.33 5.44 17.35", "N 0.63 5.58 16.39", "H 0.83 6.58 16.28", "H -2.38 7.82 16.07", "H 5.38 5.60 16.01", "H 0.54 3.04 16.01", "H 0.17 8.71 16.00", "H 4.13 3.96 15.72", "H -1.26 6.68 15.71", "H 1.73 9.07 15.70", "H 6.96 5.81 15.67", "H 2.70 3.14 15.64", "H -0.36 1.76 15.61", "N -2.14 7.08 15.42", "N 3.17 4.01 15.39", "N 0.93 8.55 15.36", "N 6.10 5.37 15.33", "N 0.46 2.30 15.32", "H -0.83 4.99 14.48", "H 7.08 3.54 14.44", "H 4.64 8.10 14.43", "H 4.33 2.01 14.41", "H 1.86 6.58 14.41", "H 1.51 0.57 14.41", "Ga -2.29 7.57 13.62", "Ga 5.77 6.03 13.61", "Ga 0.51 9.06 13.60", "Ga 2.97 4.50 13.59", "Ga 0.18 2.99 13.59", "N 7.30 3.20 13.50", "N -0.75 4.72 13.49", "N 4.82 7.75 13.49", "Ga 8.22 1.50 13.49", "N 1.71 0.18 13.48", "N 2.05 6.23 13.47", "N 4.50 1.68 13.46", "N -0.61 7.77 12.65", "N -3.40 6.27 12.64", "Ga -2.47 4.58 12.63", "N 4.65 4.75 12.63", "N 1.85 3.23 12.63", "Ga 0.32 6.07 12.62", "N 7.12 0.19 12.62", "N 9.92 1.71 12.61", "Ga 5.57 3.06 12.61", "Ga 10.84 0.01 12.60", "Ga 3.11 7.58 12.60", "Ga 2.77 1.53 12.60"]}, "run_times": ["r²SCAN+rVV10 relaxation of the starting surface in our DFT code, with other functionals' single points (144 atoms): 1,325 s on 16 vCPUs (Intel Xeon).", "r²SCAN+rVV10 relaxations of a gas in our DFT code, with other functionals' single points, 2 runs (2 to 4 atoms): 56 to 1,851 s each on 8 vCPUs (AMD EPYC).", "relaxations with the treatment undone, on the learned potential PET-MAD-S (1.6): 36 s on 16 vCPUs (AMD EPYC 9755).", "HSE06 single points in our DFT code, from r²SCAN+rVV10's states, 2 runs (144 to 146 atoms): 49 to 71 s each on one H100.", "basin hopping on the learned potentials PET-MAD-XS and PET-MAD-S (1.6), 3 runs (146 atoms): 1,835 to 4,236 s each on 16 vCPUs (AMD EPYC).", "r²SCAN+rVV10 relaxations of a coverage's candidates in our DFT code, with other functionals' single points (146 atoms): 3,754 s on 16 vCPUs (Intel Xeon).", "relaxations with a learned potential, and not DFT, 3 runs (146 atoms): 1 to 4 s each on one shared H100.", "r²SCAN+rVV10 relaxations of the surfaces that products leave behind, in our DFT code, with other functionals' single points (142 atoms): 771 s on 16 vCPUs (AMD EPYC)."]}